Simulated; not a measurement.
{"formula": "Rb2FeCrSe4", "space_group": "Fddd", "property": "orbital make-up of the electronic states", "method": {"name": "r²SCAN+rVV10, with Löwdin's projections of the states", "program": "our DFT code", "known_error": "In our tests on 61 crystals, our DFT code and VASP agreed within 0.05 eV on a centre and 1 point on a share nine times in ten, but another choice of orbitals often changes a share by 10 to 60% of itself, and typically moves a centre by 0.1 eV, or by 0.3 for an early metal's d and 0.7 for a metal's p."}, "notes": ["Our DFT code projects the states on free atoms' orbitals, made orthogonal by Löwdin's method, and our own script averages over energy, so counts and shares are approximate.", "A shell's centre is the mean energy of the middle 80% of its filled states, over all its element's atoms, and its marks are the means around their 10% and 90% points. Its count includes its share of the bonds, so a formally empty shell has one too.", "Energies are from the valence-band top, and states are counted down to −12 eV, or −17 for Rb 4p, Cr 3d and Se 4p. A shell may have gaps between its marks, so its centre is a mean and needn't be a level. Weight in a distant band can pull a mark far out, and the centre too.", "The shares of the highest filled and the lowest empty state are means over any states that are degenerate with them. Those within 0.3 eV can differ, since a flatter band nearby can outweigh that state.", "The rest of the states lies in shells that aren't named, such as most elements' outer s, or in no orbital, as between the atoms. Most metals' empty p shells aren't projected on, so their neighbours' counts and shares take in part of that weight.", "These states are calculated without spin–orbit coupling, which would split Rb 4p and Se 4p.", "The remaining notes are on the crystal's structure and ground state.", "r²SCAN's large moments can open a gap in a chalcogenide or pnictide of Fe, Co or Ni that is really a metal, as FeSe is, though a real gap may also be over twice as wide.", "r²SCAN+rVV10 can choose the wrong magnetic order, or give one to a crystal that really has none."], "structure": {"origin_choice": 2, "cell": {"a": 5.76, "b": 13.562, "c": 23.994}, "sites": [["Rb", "16g", 0.125, 0.125, 0.4456], ["Fe", "8a", 0.125, 0.125, 0.125], ["Cr", "8b", 0.125, 0.125, 0.625], ["Se", "32h", 0.1186, 0.2778, 0.93]], "relaxed_in": "r²SCAN+rVV10", "starting_structure": "a calculated one from the Alexandria database"}, "values": {"filled_shells": {"Rb 4p": {"electrons_per_atom": 6.0, "centre_eV": -11.07, "lower_mark_eV": -11.2, "upper_mark_eV": -11.0}, "Fe 3d": {"electrons_per_atom": 6.4, "centre_eV": -3.35, "lower_mark_eV": -4.6, "upper_mark_eV": -0.8}, "Cr 3d": {"electrons_per_atom": 4.9, "centre_eV": -2.26, "lower_mark_eV": -4.7, "upper_mark_eV": -0.4}, "Se 4p": {"electrons_per_atom": 4.8, "centre_eV": -2.55, "lower_mark_eV": -4.2, "upper_mark_eV": -0.9}}, "shares_within_0.3_eV_of_the_valence_band_top_percent": {"Se 4p": 55, "Cr 3d": 39, "Fe 3d": 2, "the rest": 4}, "shares_within_0.3_eV_of_the_conduction_band_bottom_percent": {"Cr 3d": 42, "Se 4p": 33, "Fe 3d": 20, "the rest": 5}, "shares_of_the_highest_filled_state_percent": {"Se 4p": 55, "Cr 3d": 40, "Fe 3d": 1, "the rest": 4}, "shares_of_the_lowest_empty_state_percent": {"Cr 3d": 57, "Se 4p": 25, "Fe 3d": 12, "the rest": 6}}, "ground_state": {"method": "r²SCAN+rVV10", "program": "our DFT code", "energy_above_hull_meV_per_atom": 44, "magnetic_order": "antiferromagnetic"}, "notes_on_the_results": {"notes": ["The highest energy at which Rb 4p holds most of the states is −10.92 eV, and the next band begins 5.90 eV above that."]}, "run_times": {"this_property": ["Our DFT code, r²SCAN+rVV10 single point with density of states (16 atoms, 6×6×6 k-mesh, 11×11×11 k-mesh for the density of states, spin-polarised): 14 min on 16 vCPUs (Intel Xeon)."]}}